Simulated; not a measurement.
{"formula": "Cs2PbO2", "space_group": "P-1", "property": "effective masses", "method": {"name": "r²SCAN+rVV10 without spin–orbit coupling or phonons, as the bare bands' conductivity masses, averaged over each edge's carriers at 300 K", "program": "The DFT code and BoltzTraP2 26.3.1", "known_error": "In our tests against HSE06 with spin–orbit coupling, r²SCAN's mean masses were 8% off for the electrons of 12 semiconductors and 13% off for the holes of nine, which were mostly too light."}, "notes": ["A carrier's mass is the harmonic mean over directions.", "The distance to the next band is the least at one k-point, among the states within 0.1 eV of the edge.", "Coordinates of k are in the reciprocal axes of the conventional cell.", "The remaining notes are on the crystal's structure and ground state.", "The gap in r²SCAN+rVV10 is typically 20 to 30% too narrow, by our tests."], "structure": {"cell": {"a": 7.798, "b": 8.022, "c": 10.778, "alpha": 77.19, "beta": 70.15, "gamma": 60.8}, "sites": [["Cs", "2i", -0.0023, 0.2501, 0.497], ["Cs", "2i", 0.012, 0.0545, 0.1774], ["Cs", "2i", 0.4643, 0.9278, 0.8616], ["Cs", "2i", 0.4947, 0.4424, 0.8132], ["Pb", "2i", 0.0349, 0.5575, 0.1259], ["Pb", "2i", 0.4918, 0.2001, 0.5293], ["O", "2i", 0.1919, 0.3161, 0.9904], ["O", "2i", 0.2074, 0.7086, 0.0264], ["O", "2i", 0.2921, 0.9135, 0.3591], ["O", "2i", 0.3344, 0.015, 0.6222]], "relaxed_in": "r²SCAN+rVV10", "starting_structure": "a calculated one from the Materials Project"}, "values": {"electron_mass_mₑ": 0.79, "electron_masses_by_direction_mₑ": {"at 23° from [1−1−1]": 0.45, "at 15° from [101]": 1.0, "at 14° from [11−1]": 1.7}, "electron_density_of_states_mass_mₑ": 0.9, "effective_density_of_conduction_states_at_300_K_per_cm3": 2.1e+19, "conduction_bottom_at": "zone-boundary point k = (0.5, 0, 0.5)", "distance_to_the_next_conduction_band_eV": 0.58, "hole_mass_mₑ": 2.6, "hole_masses_by_direction_mₑ": {"at 9° from the normal to the ac plane": 1.2, "at 8° from a": 3.5, "normal to the ab plane": 33}, "hole_density_of_states_mass_mₑ": 3.2, "effective_density_of_valence_states_at_300_K_per_cm3": 1.5e+20, "valence_top_at": "zone-boundary point k = (0.5, 0, 0.5)", "distance_to_the_next_valence_band_eV": 0.1}, "ground_state": {"method": "r²SCAN+rVV10", "program": "dft", "energy_above_hull_meV_per_atom": 0, "magnetic_order": "none"}, "run_times": {"this_property": ["r²SCAN+rVV10 single point with band energies, 5 runs (20 atoms, 18 k-points): from 17 s (bands at 62 k-points) to 44 s (bands at 320 k-points) on 16 vCPUs (AMD EPYC), summing to 2.9 min.", "BoltzTraP2, band interpolation and Boltzmann transport (20 atoms, 4 bands, 581 irreducible k-points): 6 s on 4 vCPUs (AMD EPYC).", "Together these used 46 vCPU-minutes."]}}